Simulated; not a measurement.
{"formula": "Rb4PdO2", "space_group": "R-3m", "property": "relaxed structure and formation energy", "method": {"name": "r²SCAN+rVV10", "program": "dft"}, "notes": ["A learned potential took the relaxation's first steps, and DFT finished it. No distortion of lower symmetry was looked for, except any that an order of spins or orbitals brings, so the crystal may be unstable against one.", "The hull is built from a list of measured and predicted phases of these elements, in the same method. Most of those were relaxed by a learned potential and then loosely by DFT, which in a few left the potential's cell as it was.", "In our tests the cohesive energies of 22 transition metals missed by 0.4 eV per atom on average, and a compound carries its elements' errors in proportion.", "A label such as Rb1 counts that element's sites, in the structure's order.", "The formation energy is relative to bcc Rb, fcc Pd (ferromagnetic in r²SCAN+rVV10, unlike the real metal; the moments lower that metal by about 10 meV per Pd atom) and O₂ molecules.", "Our list of phases has no other structure of this formula, so none was compared.", "In our tests on compounds of Rh, Ir, Pd, Pt or Au with oxygen or a halogen, the gap in r²SCAN+rVV10 was typically 30 to 50% narrower than HSE06's, which may itself be too wide."], "structure": {"cell": {"a": 5.06, "c": 22.637}, "sites": [["Rb", "6c", 0, 0, 0.2111], ["Rb", "6c", 0, 0, 0.3911], ["Pd", "3a", 0, 0, 0], ["O", "6c", 0, 0, 0.0926]], "relaxed_in": "r²SCAN+rVV10", "before_relaxation": {"source": "a calculated one from the Alexandria database", "space_group": "R-3m", "cell": {"a": 5.228, "c": 23.042}, "sites": [["Rb", "6c", 0, 0, 0.2101], ["Rb", "6c", 0, 0, 0.3895], ["Pd", "3a", 0, 0, 0], ["O", "6c", 0, 0, 0.0921]]}}, "values": {"formation_energy_eV_per_atom": -0.908, "energy_above_hull_meV_per_atom": 54, "cohesive_energy_eV_per_atom": 2.83, "band_gap_eV": 1.27, "gap_is_direct": false, "least_direct_gap_eV": 1.34, "density_g_per_cm3": 4.77, "volume_Å3_per_atom": 23.9, "magnetic_order": "none", "dimensions_of_bonding": 3, "is_polar": false, "nearest_neighbours_Å": {"Pd–O": 2.1, "Rb–O": 2.68}, "neighbours": {"Rb1": "4 O (1 at 2.68 and 3 at 3.00 Å) [RbO₄, with angles of 103 and 115°]", "Rb2": "3 O at 3.03 Å [RbO₃, with angles of 113°]", "Pd": "2 O at 2.10 Å (180° apart)", "O": "1 Pd at 2.10 Å and 7 Rb (1 at 2.68, 3 at 3.00 and 3 at 3.03 Å) [OPdRb₇ cube]"}, "shortest_distances_of_other_pairs_Å": {"Rb–Pd": 3.2, "Rb–Rb": 3.27}, "lowest_mixture_of_other_formulas": [{"formula": "Rb2O", "space_group": "Fm-3m", "share_of_atoms": 0.857, "formation_energy_eV_per_atom": -1.123, "structure_is_from": "the Materials Project"}, {"formula": "Pd", "share_of_atoms": 0.143}], "energy_above_that_mixture_meV_per_atom": 54}, "notes_on_the_results": {"notes": ["The relaxed crystal is itself among the listed phases, one from Alexandria.", "No moments survive from a start with parallel spins.", "The band gap is indirect, from the zone-boundary point k = (0.5, 0, 0.5) to Γ. The least direct gap lies at Γ. Here k is in the reciprocal axes of the conventional cell."], "on_the_method": {"known_error": "On compounds with a large volume per atom in our tests, it missed measured formation enthalpies by 0.06 eV per atom and volumes by 1.7% on average. Its competing phases and elements may have used any of our builds. Put on one zero, their energies agreed within 0.13 meV per atom in nine of ten, but about one magnetic run in fifty ended in another state."}}, "run_times": {"relaxation_and_ground_state": ["The learned potential PET-MAD, first guess at the structure, which DFT may not use (7 atoms): 13 s on 4 vCPUs (Intel Xeon).", "r²SCAN+rVV10 single point, 2 runs (7 atoms): 10 s (64 k-points, spin-polarised) and 10 s (256 k-points) on 4 vCPUs (Intel Xeon).", "r²SCAN+rVV10 relaxation (7 atoms, 64 k-points, 6 steps): 12 s on 4 vCPUs (Intel Xeon).", "r²SCAN+rVV10 single point with band energies, 2 runs (7 atoms, 64 k-points): 9 s (bands at 50 k-points) and 9 s (bands at 19 k-points) on 4 vCPUs (Intel Xeon).", "Together these used 4.2 vCPU-minutes."]}}